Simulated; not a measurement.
{"series": "dissociative adsorption, as the crystal changes (reaction: H₂O(g) → OH* + H*; face: (11-20); cover of the other sites: none; site: two bonded surface atoms)", "what_changes": "the crystal", "about": "These values are gathered from the members' own records, and the series may have further members that aren't given here. A pair of members is compared in the methods that have both. The methods disagree on it if two put it in opposite orders, each by more than any stated margin, and it's otherwise too close to tell if one is within that margin. Signs are counted likewise. A percentage is null where the mean size is within the margin. Agreement between methods doesn't show that they're right.", "quantities": [{"quantity": "the barrier from the lowest earlier minimum on the surface to the saddle, in eV", "methods_and_checks": ["Plane-wave PAW DFT on slabs in the DFT code, with no zero-point terms. A learned potential proposed the structures, r²SCAN+rVV10 converged them, and any other method is a single point on those. This sort of step missed our check against measurements. Against 3 measured activation energies of hydrides' and HCl's sticking on Si(001) and Ge(001), with zero-point terms added and the lowest of our mechanisms for each, r²SCAN+rVV10 was off by 0.33 eV on average (98% of their mean size), and too low in each. On the same structures the error was 0.26 eV (77%) in HSE06-D3(BJ), 0.21 eV (62%) in rev-vdW-DF2, 0.19 eV (57%) in RPBE. An apparent activation energy of sticking is only a rough measure of the saddle's energy from the gas. RPBE has no dispersion term, so can put a state that dispersion binds, as it does a large adsorbed molecule, far too high. The methods' agreement is therefore also counted without it."], "members": [{"member": "AlN, at two bonded surface atoms (bare Al and bare N)", "note": "No saddle was found, and the barrier is unknown."}, {"member": "GaN, at two bonded surface atoms (bare Ga and bare N)", "r²SCAN+rVV10": 1.09, "HSE06-D3(BJ)": 1.11, "rev-vdW-DF2": 1.1, "RPBE": 1.03, "ωB97M-V": 1.18}, {"member": "InN, at two bonded surface atoms (bare In and bare N)", "note": "Its own record lists a doubt.", "r²SCAN+rVV10": 0.93, "HSE06-D3(BJ)": 0.92, "rev-vdW-DF2": 0.92, "RPBE": 0.83, "ωB97M-V": 1.0}], "agreement": {"margin": 0.03, "all methods but RPBE": {"on_each_member's_sign": {"agree": 2, "disagree": 0}, "on_each_pair's_order": {"agree": 1, "disagree": 0}}, "all methods": {"on_each_member's_sign": {"agree": 2, "disagree": 0}, "on_each_pair's_order": {"agree": 1, "disagree": 0}}, "HSE06-D3(BJ) against r²SCAN+rVV10": {"on_each_member's_sign": {"agree": 2, "disagree": 0}, "on_each_pair's_order": {"agree": 1, "disagree": 0}, "mean_difference": 0.005, "mean_absolute_difference_as_percent_of_the_mean_size": 1.5, "mean_absolute_difference_in_changes_between_members_as_percent_of_their_mean_size": 18.8}, "rev-vdW-DF2 against r²SCAN+rVV10": {"on_each_member's_sign": {"agree": 2, "disagree": 0}, "on_each_pair's_order": {"agree": 1, "disagree": 0}, "mean_difference": 0.0, "mean_absolute_difference_as_percent_of_the_mean_size": 1.0, "mean_absolute_difference_in_changes_between_members_as_percent_of_their_mean_size": 12.5}, "ωB97M-V against r²SCAN+rVV10": {"on_each_member's_sign": {"agree": 2, "disagree": 0}, "on_each_pair's_order": {"agree": 1, "disagree": 0}, "mean_difference": 0.08, "mean_absolute_difference_as_percent_of_the_mean_size": 7.9, "mean_absolute_difference_in_changes_between_members_as_percent_of_their_mean_size": 12.5}, "RPBE against r²SCAN+rVV10": {"on_each_member's_sign": {"agree": 2, "disagree": 0}, "on_each_pair's_order": {"agree": 1, "disagree": 0}, "mean_difference": -0.08, "mean_absolute_difference_as_percent_of_the_mean_size": 7.9, "mean_absolute_difference_in_changes_between_members_as_percent_of_their_mean_size": 25.0}}}, {"quantity": "the largest rise on the whole way from the reactants to the products, any desorption included, in eV", "methods_and_checks": ["Plane-wave PAW DFT on slabs in the DFT code, with no zero-point terms. A learned potential proposed the structures, r²SCAN+rVV10 converged them, and any other method is a single point on those. This sort of step missed our check against measurements. Against 3 measured activation energies of hydrides' and HCl's sticking on Si(001) and Ge(001), with zero-point terms added and the lowest of our mechanisms for each, r²SCAN+rVV10 was off by 0.33 eV on average (98% of their mean size), and too low in each. On the same structures the error was 0.26 eV (77%) in HSE06-D3(BJ), 0.21 eV (62%) in rev-vdW-DF2, 0.19 eV (57%) in RPBE. An apparent activation energy of sticking is only a rough measure of the saddle's energy from the gas. RPBE has no dispersion term, so can put a state that dispersion binds, as it does a large adsorbed molecule, far too high. The methods' agreement is therefore also counted without it."], "members": [{"member": "AlN, at two bonded surface atoms (bare Al and bare N)", "note": "No saddle was found, and the barrier is unknown."}, {"member": "GaN, at two bonded surface atoms (bare Ga and bare N)", "r²SCAN+rVV10": 1.09, "HSE06-D3(BJ)": 1.11, "rev-vdW-DF2": 1.1, "RPBE": 1.03, "ωB97M-V": 1.18}, {"member": "InN, at two bonded surface atoms (bare In and bare N)", "note": "Its own record lists a doubt.", "r²SCAN+rVV10": 0.93, "HSE06-D3(BJ)": 0.92, "rev-vdW-DF2": 0.92, "RPBE": 0.83, "ωB97M-V": 1.0}], "agreement": {"margin": 0.03, "all methods but RPBE": {"on_each_member's_sign": {"agree": 2, "disagree": 0}, "on_each_pair's_order": {"agree": 1, "disagree": 0}}, "all methods": {"on_each_member's_sign": {"agree": 2, "disagree": 0}, "on_each_pair's_order": {"agree": 1, "disagree": 0}}, "HSE06-D3(BJ) against r²SCAN+rVV10": {"on_each_member's_sign": {"agree": 2, "disagree": 0}, "on_each_pair's_order": {"agree": 1, "disagree": 0}, "mean_difference": 0.005, "mean_absolute_difference_as_percent_of_the_mean_size": 1.5, "mean_absolute_difference_in_changes_between_members_as_percent_of_their_mean_size": 18.8}, "rev-vdW-DF2 against r²SCAN+rVV10": {"on_each_member's_sign": {"agree": 2, "disagree": 0}, "on_each_pair's_order": {"agree": 1, "disagree": 0}, "mean_difference": 0.0, "mean_absolute_difference_as_percent_of_the_mean_size": 1.0, "mean_absolute_difference_in_changes_between_members_as_percent_of_their_mean_size": 12.5}, "ωB97M-V against r²SCAN+rVV10": {"on_each_member's_sign": {"agree": 2, "disagree": 0}, "on_each_pair's_order": {"agree": 1, "disagree": 0}, "mean_difference": 0.08, "mean_absolute_difference_as_percent_of_the_mean_size": 7.9, "mean_absolute_difference_in_changes_between_members_as_percent_of_their_mean_size": 12.5}, "RPBE against r²SCAN+rVV10": {"on_each_member's_sign": {"agree": 2, "disagree": 0}, "on_each_pair's_order": {"agree": 1, "disagree": 0}, "mean_difference": -0.08, "mean_absolute_difference_as_percent_of_the_mean_size": 7.9, "mean_absolute_difference_in_changes_between_members_as_percent_of_their_mean_size": 25.0}}}, {"quantity": "the saddle's energy from the gas, in eV", "methods_and_checks": ["Plane-wave PAW DFT on slabs in the DFT code, with no zero-point terms. A learned potential proposed the structures, r²SCAN+rVV10 converged them, and any other method is a single point on those. This sort of step missed our check against measurements. Against 3 measured activation energies of hydrides' and HCl's sticking on Si(001) and Ge(001), with zero-point terms added and the lowest of our mechanisms for each, r²SCAN+rVV10 was off by 0.33 eV on average (98% of their mean size), and too low in each. On the same structures the error was 0.26 eV (77%) in HSE06-D3(BJ), 0.21 eV (62%) in rev-vdW-DF2, 0.19 eV (57%) in RPBE. An apparent activation energy of sticking is only a rough measure of the saddle's energy from the gas. RPBE has no dispersion term, so can put a state that dispersion binds, as it does a large adsorbed molecule, far too high. The methods' agreement is therefore also counted without it."], "members": [{"member": "AlN, at two bonded surface atoms (bare Al and bare N)", "note": "No saddle was found, and the barrier is unknown."}, {"member": "GaN, at two bonded surface atoms (bare Ga and bare N)", "r²SCAN+rVV10": -0.49, "HSE06-D3(BJ)": -0.4, "rev-vdW-DF2": -0.32, "RPBE": 0.1, "ωB97M-V": -0.34}, {"member": "InN, at two bonded surface atoms (bare In and bare N)", "note": "Its own record lists a doubt.", "r²SCAN+rVV10": -0.51, "HSE06-D3(BJ)": -0.43, "rev-vdW-DF2": -0.35, "RPBE": 0.02, "ωB97M-V": -0.41}], "agreement": {"margin": 0.03, "all methods but RPBE": {"on_each_member's_sign": {"agree": 2, "disagree": 0}, "on_each_pair's_order": {"agree": 0, "disagree": 0, "too_close_to_tell": 1}}, "all methods": {"on_each_member's_sign": {"agree": 0, "disagree": 1, "too_close_to_tell": 1}, "on_each_pair's_order": {"agree": 0, "disagree": 0, "too_close_to_tell": 1}}, "HSE06-D3(BJ) against r²SCAN+rVV10": {"on_each_member's_sign": {"agree": 2, "disagree": 0}, "on_each_pair's_order": {"agree": 0, "disagree": 0, "too_close_to_tell": 1}, "mean_difference": 0.085, "mean_absolute_difference_as_percent_of_the_mean_size": 17.0, "mean_absolute_difference_in_changes_between_members_as_percent_of_their_mean_size": null}, "rev-vdW-DF2 against r²SCAN+rVV10": {"on_each_member's_sign": {"agree": 2, "disagree": 0}, "on_each_pair's_order": {"agree": 0, "disagree": 0, "too_close_to_tell": 1}, "mean_difference": 0.165, "mean_absolute_difference_as_percent_of_the_mean_size": 33.0, "mean_absolute_difference_in_changes_between_members_as_percent_of_their_mean_size": null}, "ωB97M-V against r²SCAN+rVV10": {"on_each_member's_sign": {"agree": 2, "disagree": 0}, "on_each_pair's_order": {"agree": 0, "disagree": 0, "too_close_to_tell": 1}, "mean_difference": 0.125, "mean_absolute_difference_as_percent_of_the_mean_size": 25.0, "mean_absolute_difference_in_changes_between_members_as_percent_of_their_mean_size": null}, "RPBE against r²SCAN+rVV10": {"on_each_member's_sign": {"agree": 0, "disagree": 1, "too_close_to_tell": 1}, "on_each_pair's_order": {"agree": 0, "disagree": 0, "too_close_to_tell": 1}, "mean_difference": 0.56, "mean_absolute_difference_as_percent_of_the_mean_size": 112.0, "mean_absolute_difference_in_changes_between_members_as_percent_of_their_mean_size": null}}}, {"quantity": "the adsorption energy, in eV", "methods_and_checks": ["Plane-wave PAW DFT on slabs in the DFT code, with no zero-point terms. A learned potential proposed the structures, r²SCAN+rVV10 converged them, and any other method is a single point on those. This sort of step missed our check against measurements. Against 3 measured activation energies of hydrides' and HCl's sticking on Si(001) and Ge(001), with zero-point terms added and the lowest of our mechanisms for each, r²SCAN+rVV10 was off by 0.33 eV on average (98% of their mean size), and too low in each. On the same structures the error was 0.26 eV (77%) in HSE06-D3(BJ), 0.21 eV (62%) in rev-vdW-DF2, 0.19 eV (57%) in RPBE. An apparent activation energy of sticking is only a rough measure of the saddle's energy from the gas. RPBE has no dispersion term, so can put a state that dispersion binds, as it does a large adsorbed molecule, far too high. The methods' agreement is therefore also counted without it."], "members": [{"member": "AlN, at two bonded surface atoms (bare Al and bare N)", "r²SCAN+rVV10": -1.97, "HSE06-D3(BJ)": -1.92, "rev-vdW-DF2": -1.82, "RPBE": -1.34, "ωB97M-V": -1.87}, {"member": "GaN, at two bonded surface atoms (bare Ga and bare N)", "r²SCAN+rVV10": -1.58, "HSE06-D3(BJ)": -1.51, "rev-vdW-DF2": -1.42, "RPBE": -0.93, "ωB97M-V": -1.51}, {"member": "InN, at two bonded surface atoms (bare In and bare N)", "note": "Its own record lists a doubt.", "r²SCAN+rVV10": -1.44, "HSE06-D3(BJ)": -1.36, "rev-vdW-DF2": -1.27, "RPBE": -0.82, "ωB97M-V": -1.4}], "agreement": {"margin": 0.03, "all methods but RPBE": {"on_each_member's_sign": {"agree": 3, "disagree": 0}, "on_each_pair's_order": {"agree": 3, "disagree": 0}}, "all methods": {"on_each_member's_sign": {"agree": 3, "disagree": 0}, "on_each_pair's_order": {"agree": 3, "disagree": 0}}, "HSE06-D3(BJ) against r²SCAN+rVV10": {"on_each_member's_sign": {"agree": 3, "disagree": 0}, "on_each_pair's_order": {"agree": 3, "disagree": 0}, "mean_difference": 0.0667, "mean_absolute_difference_as_percent_of_the_mean_size": 4.0, "mean_absolute_difference_in_changes_between_members_as_percent_of_their_mean_size": 5.7}, "rev-vdW-DF2 against r²SCAN+rVV10": {"on_each_member's_sign": {"agree": 3, "disagree": 0}, "on_each_pair's_order": {"agree": 3, "disagree": 0}, "mean_difference": 0.16, "mean_absolute_difference_as_percent_of_the_mean_size": 9.6, "mean_absolute_difference_in_changes_between_members_as_percent_of_their_mean_size": 3.8}, "ωB97M-V against r²SCAN+rVV10": {"on_each_member's_sign": {"agree": 3, "disagree": 0}, "on_each_pair's_order": {"agree": 3, "disagree": 0}, "mean_difference": 0.07, "mean_absolute_difference_as_percent_of_the_mean_size": 4.2, "mean_absolute_difference_in_changes_between_members_as_percent_of_their_mean_size": 11.3}, "RPBE against r²SCAN+rVV10": {"on_each_member's_sign": {"agree": 3, "disagree": 0}, "on_each_pair's_order": {"agree": 3, "disagree": 0}, "mean_difference": 0.633, "mean_absolute_difference_as_percent_of_the_mean_size": 38.1, "mean_absolute_difference_in_changes_between_members_as_percent_of_their_mean_size": 5.7}}}, {"quantity": "the reaction energy, in eV", "methods_and_checks": ["Plane-wave PAW DFT on slabs in the DFT code, with no zero-point terms. A learned potential proposed the structures, r²SCAN+rVV10 converged them, and any other method is a single point on those. This sort of step missed our check against measurements. Against 3 measured activation energies of hydrides' and HCl's sticking on Si(001) and Ge(001), with zero-point terms added and the lowest of our mechanisms for each, r²SCAN+rVV10 was off by 0.33 eV on average (98% of their mean size), and too low in each. On the same structures the error was 0.26 eV (77%) in HSE06-D3(BJ), 0.21 eV (62%) in rev-vdW-DF2, 0.19 eV (57%) in RPBE. An apparent activation energy of sticking is only a rough measure of the saddle's energy from the gas. RPBE has no dispersion term, so can put a state that dispersion binds, as it does a large adsorbed molecule, far too high. The methods' agreement is therefore also counted without it."], "members": [{"member": "AlN, at two bonded surface atoms (bare Al and bare N)", "r²SCAN+rVV10": -2.24, "HSE06-D3(BJ)": -2.18, "rev-vdW-DF2": -2.04, "RPBE": -1.65, "ωB97M-V": -2.19}, {"member": "GaN, at two bonded surface atoms (bare Ga and bare N)", "r²SCAN+rVV10": -1.71, "HSE06-D3(BJ)": -1.66, "rev-vdW-DF2": -1.49, "RPBE": -1.1, "ωB97M-V": -1.69}, {"member": "InN, at two bonded surface atoms (bare In and bare N)", "note": "Its own record lists a doubt.", "r²SCAN+rVV10": -1.7, "HSE06-D3(BJ)": -1.67, "rev-vdW-DF2": -1.48, "RPBE": -1.13, "ωB97M-V": -1.76}], "agreement": {"margin": 0.03, "all methods but RPBE": {"on_each_member's_sign": {"agree": 3, "disagree": 0}, "on_each_pair's_order": {"agree": 2, "disagree": 0, "too_close_to_tell": 1}}, "all methods": {"on_each_member's_sign": {"agree": 3, "disagree": 0}, "on_each_pair's_order": {"agree": 2, "disagree": 0, "too_close_to_tell": 1}}, "HSE06-D3(BJ) against r²SCAN+rVV10": {"on_each_member's_sign": {"agree": 3, "disagree": 0}, "on_each_pair's_order": {"agree": 2, "disagree": 0, "too_close_to_tell": 1}, "mean_difference": 0.0467, "mean_absolute_difference_as_percent_of_the_mean_size": 2.5, "mean_absolute_difference_in_changes_between_members_as_percent_of_their_mean_size": 5.6}, "rev-vdW-DF2 against r²SCAN+rVV10": {"on_each_member's_sign": {"agree": 3, "disagree": 0}, "on_each_pair's_order": {"agree": 2, "disagree": 0, "too_close_to_tell": 1}, "mean_difference": 0.213, "mean_absolute_difference_as_percent_of_the_mean_size": 11.3, "mean_absolute_difference_in_changes_between_members_as_percent_of_their_mean_size": 3.7}, "ωB97M-V against r²SCAN+rVV10": {"on_each_member's_sign": {"agree": 3, "disagree": 0}, "on_each_pair's_order": {"agree": 2, "disagree": 0, "too_close_to_tell": 1}, "mean_difference": 0.00333, "mean_absolute_difference_as_percent_of_the_mean_size": 2.3, "mean_absolute_difference_in_changes_between_members_as_percent_of_their_mean_size": 20.4}, "RPBE against r²SCAN+rVV10": {"on_each_member's_sign": {"agree": 3, "disagree": 0}, "on_each_pair's_order": {"agree": 2, "disagree": 0, "too_close_to_tell": 1}, "mean_difference": 0.59, "mean_absolute_difference_as_percent_of_the_mean_size": 31.3, "mean_absolute_difference_in_changes_between_members_as_percent_of_their_mean_size": 7.4}}}]}